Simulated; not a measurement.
{"formula": "C10H22MnN4O16P4", "space_group": "P-1", "property": "orbital make-up of the electronic states", "method": {"name": "r²SCAN+U+rVV10 (U = 1.7 eV on Mn), with Löwdin's projections of the states", "program": "our DFT code", "known_error": "In our tests on eleven compounds of Cr to Ni, VASP's U, which acts on other orbitals than our DFT code's, gave the d states 1 to 9 points more of the valence edge, in one made the lowest empty state another band's, and moved the d states' centre up by up to 0.4 eV and the anion's p down by up to 0.6 in the five where those were compared, while another choice of orbitals often changes a share by 10 to 60% of itself."}, "notes": ["Our DFT code projects the states on free atoms' orbitals, made orthogonal by Löwdin's method, and our own script averages over energy, so counts and shares are approximate.", "A shell's centre is the mean energy of the middle 80% of its filled states, over all its element's atoms, and its marks are the means around their 10% and 90% points. Its count includes its share of the bonds, so a formally empty shell has one too.", "Energies are from the valence-band top, and states are counted down to −12 eV. A shell may have gaps between its marks, so its centre is a mean and needn't be a level. Weight in a distant band can pull a mark far out, and the centre too.", "The U lowers the filled states of the shell that it acts on and raises the empty ones, so these figures depend on its size.", "The shares of the highest filled and the lowest empty state are means over any states that are degenerate with them. Those within 0.3 eV can differ, since a flatter band nearby can outweigh that state.", "The rest of the states lies in shells that aren't named, such as most elements' outer s, or in no orbital, as between the atoms. Most metals' empty p shells aren't projected on, so their neighbours' counts and shares take in part of that weight.", "The remaining notes are on the crystal's structure and ground state.", "In our tests on oxides of divalent Mn or Ni, the gap in r²SCAN with a U was mostly too narrow, by up to 1.8 eV.", "r²SCAN+U+rVV10 can choose the wrong magnetic order, or give one to a crystal that really has none."], "caution": "Some of these results are doubtful; see the notes after them.", "values": {"filled_shells": {"N 2p": {"electrons_per_atom": 3.2, "centre_eV": -6.93, "lower_mark_eV": -11.4, "upper_mark_eV": -3.0}, "H 1s": {"electrons_per_atom": 0.5, "centre_eV": -7.83, "lower_mark_eV": -10.8, "upper_mark_eV": -5.1}, "Mn 3d": {"electrons_per_atom": 5.2, "centre_eV": -1.9, "lower_mark_eV": -5.0, "upper_mark_eV": -0.2}, "C 2p": {"electrons_per_atom": 2.7, "centre_eV": -6.21, "lower_mark_eV": -10.4, "upper_mark_eV": -1.7}, "P 3p": {"electrons_per_atom": 1.3, "centre_eV": -6.59, "lower_mark_eV": -9.4, "upper_mark_eV": -3.4}, "O 2p": {"electrons_per_atom": 5.0, "centre_eV": -4.47, "lower_mark_eV": -8.7, "upper_mark_eV": -2.2}}, "shares_within_0.3_eV_of_the_valence_band_top_percent": {"Mn 3d": 61, "O 2p": 32, "P 3p": 1, "the rest": 5}, "shares_within_0.3_eV_of_the_conduction_band_bottom_percent": {"C 2p": 55, "N 2p": 35, "H 1s": 1, "O 2p": 1, "P 3p": 1, "the rest": 7}, "shares_of_the_highest_filled_state_percent": {"Mn 3d": 60, "O 2p": 33, "P 3p": 1, "the rest": 5}, "shares_of_the_lowest_empty_state_percent": {"C 2p": 54, "N 2p": 35, "H 1s": 2, "O 2p": 1, "the rest": 7}, "other_spins_edge_below_the_valence_band_top_eV": 1.14, "other_spins_edge_above_the_conduction_band_bottom_eV": 0.0, "top_and_bottom_have_opposite_spins": false}, "structure": {"cell": {"a": 7.197, "b": 8.69, "c": 9.412, "alpha": 105.26, "beta": 108.71, "gamma": 98.05}, "sites": [["N", "2i", 0.1625, 0.9215, 0.4184], ["N", "2i", 0.2504, 0.8429, 0.624], ["H", "2i", 0.0128, 0.624, 0.5365], ["H", "2i", 0.0143, 0.6836, 0.9992], ["H", "2i", 0.095, 0.2807, 0.7324], ["H", "2i", 0.1631, 0.9936, 0.3457], ["H", "2i", 0.2465, 0.7554, 0.0408], ["H", "2i", 0.26, 0.8094, 0.834], ["H", "2i", 0.323, 0.5373, 0.3873], ["H", "2i", 0.3468, 0.5288, 0.0316], ["H", "2i", 0.3911, 0.4561, 0.6469], ["H", "2i", 0.4191, 0.0702, 0.6275], ["H", "2i", 0.4711, 0.9524, 0.8481], ["Mn", "1a", 0, 0, 0], ["C", "2i", 0.0262, 0.7761, 0.3816], ["C", "2i", 0.0804, 0.7271, 0.5117], ["C", "2i", 0.2969, 0.9606, 0.5653], ["C", "2i", 0.3668, 0.8327, 0.7776], ["C", "2i", 0.482, 0.6966, 0.7711], ["P", "2i", 0.3452, 0.2859, 0.3369], ["P", "2i", 0.3803, 0.2763, 0.016], ["O", "2i", 0.1174, 0.7845, 0.0338], ["O", "2i", 0.1895, 0.1235, 0.2482], ["O", "2i", 0.2302, 0.1119, 0.9382], ["O", "2i", 0.2302, 0.4264, 0.3219], ["O", "2i", 0.2622, 0.4157, 0.0137], ["O", "2i", 0.3366, 0.5417, 0.6991], ["O", "2i", 0.4626, 0.6991, 0.0567], ["O", "2i", 0.4693, 0.3117, 0.5084]], "relaxed_in": "r²SCAN+U+rVV10 (U = 1.7 eV on Mn)", "starting_structure": "a measured one from the Crystallography Open Database"}, "ground_state": {"method": "r²SCAN+U+rVV10", "program": "our DFT code", "energy_above_hull_meV_per_atom": 195, "magnetic_order": "ferromagnetic", "kind_of_order_is_decided_in_this_method": false}, "notes_on_the_results": {"notes": ["What a shell has below the lowest energy that is counted, as in the 2s bands of N, O and F, is left out, so its count can be short. That limit may run through a band here, so the marks and centres of N 2p, H 1s and C 2p may depend on it.", "The remaining notes are on the crystal's structure and ground state.", "The magnetic order is undecided, since the lowest states are too close to rank with confidence. The spins lie 7.2 Å or more apart and hardly couple, so they would be paramagnetic at all but the lowest temperatures."]}, "run_times": {"this_property": ["Our DFT code, r²SCAN+U+rVV10 single point with density of states (57 atoms, 36 k-points, 441-point k-mesh for the density of states, spin-polarised): 4.7 min on 16 vCPUs (AMD EPYC)."]}}